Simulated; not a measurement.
{"material": "amorphous SiO₂/largely crystalline HfO₂ with an oxide layer of 75% W and 25% Yb", "family": "dipole layers between amorphous silica and largely crystalline hafnia", "design": {"dopant": "W", "codopant": "Yb", "share": 25}, "added_cations_1e14_per_cm2": {"W": 5.44, "Yb": 1.81}, "method": "Learned potentials made this structure. NEP89 quenched the two films, and PET-MAD relaxed them, and then, with every mass set to 25 u, melted the middle of the stack at 5000 K, held it at 3200 K for 4.5 ps, cooled it to 1400 K in 9 ps and then to 100 K, and relaxed it. r²SCAN in VASP at 420 eV (PAW, Γ point, dipole correction) then relaxed it for up to 12 steps, towards 0.12 eV/Å. Atoms tagged 0 stayed where the potentials put them, and those tagged 2 moved as one body. A threshold shift is the vacuum step of a blank, which is the same stack with a layer of HfO₂, less this stack's. The learned potential is poor for open 4f shells, so it melted Lu in place of Yb, and only the DFT relaxation tells the two apart. There Yb is trivalent, with its 4f electrons held in the core, so their levels are left out of the gap. Our DFT code has no PAW file of Eu, Gd or Yb with 4f in the core, so VASP calculated these cells. The undoped ones are our DFT code's.", "check_against_measurements": "This method missed its check: for six elements, differences between mean shifts were 0.32 V off, where 0.25 was allowed and predicting no change gives 0.44. That supports a large change's direction, and not its size. The other quantities are unchecked. No measured shift was compared for W. No measured shift was compared for Yb.", "limits": "There is no silicon channel, gate metal or fixed charge, and the layer was put at the interface by hand. The potentials have no explicit long-range electrostatics. PET-MAD's energies favour large dipoles more than r²SCAN's do, so it probably exaggerates differences between layers. The slab's free faces can set its gap. The melt's height is fixed by an assumed volume for each oxide, which the added thickness mostly repeats.", "note": "This is one small glass. Its step scatters from glass to glass by 0.6 to 1.2 V, depending on the layer, so only the mean of many is a prediction. A state's shares are of its weight inside VASP's PAW spheres, and another division would give other shares.", "zero_of_the_shifts": "The blank only adds HfO₂ to HfO₂, which should shift nothing, yet its vacuum step lies 0.26 ± 0.05 V from that of the stack with no layer, for an unknown cause. So the zero of these shifts is unsure by about that much, and those from the blank were mostly more negative than the measured ones. This layer's mean shift is negative from the blank and positive from the stack with no layer, so the calculation doesn't show which way it moves a threshold.", "threshold_shift_of_all_cells_V": {"mean": -0.183, "standard_error": 0.09, "cells": 126, "mean_from_the_stack_with_no_layer": 0.083}, "r2SCAN": {"vacuum_step_hafnia_less_silica_eV": -1.965, "slab_gap_eV": 2.769, "highest_filled_state_shares": {"Si": 0.0, "O": 0.94, "Hf": 0.06, "W": 0.0, "Yb": 0.0}, "lowest_empty_state_shares": {"Si": 0.0, "O": 0.2, "Hf": 0.09, "W": 0.71, "Yb": 0.0}, "threshold_shift_V": -0.127, "largest_force_left_eV_per_angstrom": 0.086, "dopants": {"W": {"effective_coordination_number": 4.75, "oxygen_bond_angstrom": 1.863, "share_of_its_oxygens_on_Si": 0.17, "share_of_its_oxygens_on_Hf": 0.67}, "Yb": {"effective_coordination_number": 5.15, "oxygen_bond_angstrom": 2.202, "share_of_its_oxygens_on_Si": 0.5, "share_of_its_oxygens_on_Hf": 0.4}}, "Si_O_Si_bridges": 42, "oxygens_on_one_Si": 12, "O_O_bonds": 0}, "structure_from_the_learned_potentials": {"cell_angstrom": [10.5, 10.5, 30.0], "elements": "Si O Si Si Si O O O O Si O O Si O O O O O Si O O Si O O Si Si O Si O Si O O O O Si O O Si O Si O O O Si Si O Si Si Si O Si O O O Si O O O O O O O O Si O O O O O Si O O O Hf Hf Hf Hf Hf Hf O Hf O Hf O O O O O Hf Hf O O O O Hf O O O Hf O O O O O Hf O O O O Hf Hf Hf Hf O O O O O O O O Hf O Hf O O O Hf O O O O Hf O O O O Hf O Hf O O Hf O W O O O W O O O W O O O W O O O O O W Yb O Yb O W O O O O O", "tags": "11110110001110111110001100100110001001000111100100111100011001000011011112122121111121212221122221111212121121221211221111211221112211222222122211111111111111111111111111111", "positions_angstrom": [[8.651, 8.789, 11.695], [7.082, 9.205, 11.871], [5.803, 9.02, 10.895], [2.65, 7.88, 9.248], [8.864, 7.868, 6.229], [10.35, 1.996, 11.485], [3.791, 5.693, 11.955], [5.533, 2.681, 6.566], [7.373, 4.471, 5.926], [2.384, 2.802, 8.782], [3.646, 1.015, 15.914], [9.277, 4.036, 10.172], [5.126, 4.83, 11.578], [10.433, 10.126, 8.457], [3.227, 9.398, 9.168], [8.682, 1.18, 9.652], [8.847, 7.95, 10.333], [3.205, 1.589, 9.541], [7.754, 7.47, 9.23], [9.747, 3.645, 5.277], [7.304, 3.575, 8.37], [9.928, 2.061, 5.657], [6.452, 5.387, 12.266], [9.547, 10.106, 11.592], [4.35, 5.27, 8.686], [6.373, 3.944, 7.077], [2.309, 7.578, 10.831], [0.784, 9.171, 7.445], [3.167, 4.187, 8.567], [10.387, 4.018, 13.81], [0.308, 4.391, 12.264], [6.188, 0.344, 5.547], [8.029, 0.079, 7.393], [1.421, 7.861, 8.13], [0.091, 3.475, 10.916], [2.064, 2.247, 7.318], [4.922, 0.519, 7.9], [4.821, 2.64, 13.52], [10.311, 8.581, 6.308], [8.949, 4.845, 6.059], [3.718, 6.763, 8.766], [3.037, 7.517, 13.609], [9.096, 8.013, 13.052], [8.471, 4.563, 8.902], [4.109, 0.261, 9.268], [1.906, 10.106, 6.762], [2.13, 1.106, 6.185], [9.028, 1.1, 11.25], [5.07, 1.144, 6.4], [5.334, 5.141, 7.418], [4.869, 0.23, 15.136], [4.686, 8.192, 11.694], [5.198, 10.455, 10.435], [7.686, 5.885, 9.35], [7.746, 10.481, 5.787], [3.649, 1.097, 5.602], [9.071, 6.394, 5.554], [5.218, 4.875, 9.976], [5.117, 1.008, 13.687], [9.815, 1.931, 7.286], [0.899, 1.515, 5.186], [6.506, 1.035, 19.192], [9.45, 4.824, 7.616], [9.256, 0.728, 8.225], [8.181, 7.773, 7.714], [7.981, 8.925, 5.347], [0.547, 2.517, 14.052], [7.851, 1.564, 12.217], [8.751, 1.072, 5.07], [3.402, 7.26, 12.032], [6.341, 8.184, 9.594], [1.214, 3.307, 9.778], [2.594, 6.559, 16.177], [7.084, 9.164, 24.501], [5.131, 7.89, 19.367], [8.834, 6.58, 23.402], [5.332, 1.329, 23.4], [3.732, 5.11, 20.796], [5.332, 6.578, 23.403], [1.946, 6.045, 21.252], [2.344, 1.707, 17.657], [3.29, 2.815, 14.089], [7.426, 0.191, 17.56], [1.063, 5.924, 18.762], [1.831, 10.459, 24.87], [1.926, 1.115, 21.278], [0.087, 5.172, 22.923], [8.885, 0.0, 18.953], [0.083, 9.167, 24.502], [1.832, 6.579, 23.406], [0.079, 10.421, 22.918], [0.969, 8.669, 18.348], [3.498, 6.552, 19.336], [3.581, 10.416, 22.916], [0.083, 3.915, 24.504], [7.084, 2.442, 23.112], [1.83, 2.765, 24.927], [8.787, 6.02, 21.261], [7.015, 5.381, 20.672], [3.474, 3.468, 19.659], [3.84, 1.12, 19.003], [8.834, 8.016, 24.929], [8.754, 1.19, 21.296], [5.332, 10.457, 24.872], [7.27, 10.336, 20.775], [0.084, 7.697, 23.112], [6.31, 0.449, 15.847], [5.589, 3.881, 20.832], [8.831, 10.458, 24.876], [3.52, 10.321, 20.748], [8.834, 1.329, 23.401], [3.583, 9.165, 24.5], [0.123, 1.597, 20.539], [1.832, 8.019, 24.93], [8.158, 8.641, 20.606], [8.049, 4.067, 19.398], [7.085, 10.415, 22.916], [3.582, 7.691, 23.114], [5.158, 1.317, 21.236], [6.518, 8.968, 18.297], [0.15, 7.594, 20.379], [1.166, 5.195, 16.804], [0.082, 2.449, 23.109], [0.097, 5.439, 20.644], [2.221, 8.737, 21.08], [7.084, 7.692, 23.113], [8.83, 5.207, 24.873], [7.19, 7.258, 17.135], [8.376, 9.034, 16.689], [5.04, 7.422, 16.888], [5.333, 2.765, 24.926], [3.579, 5.164, 22.92], [9.443, 8.52, 19.06], [5.286, 6.461, 21.222], [7.08, 5.166, 22.918], [3.582, 2.442, 23.112], [5.331, 5.206, 24.876], [3.581, 3.913, 24.503], [8.834, 2.766, 24.929], [1.83, 1.331, 23.398], [7.218, 5.064, 16.604], [5.333, 8.016, 24.926], [7.083, 3.913, 24.501], [1.832, 5.208, 24.883], [3.99, 7.328, 15.303], [9.758, 4.256, 17.301], [2.094, 0.18, 13.564], [0.862, 1.268, 18.776], [1.909, 7.735, 19.564], [4.499, 9.164, 14.998], [5.048, 6.106, 14.657], [8.904, 10.393, 14.528], [8.067, 3.834, 17.605], [6.446, 6.346, 18.982], [0.478, 5.018, 14.923], [4.831, 3.274, 12.045], [9.083, 8.632, 14.851], [5.901, 3.231, 18.232], [7.793, 7.167, 15.144], [0.173, 3.514, 20.397], [3.409, 8.999, 19.024], [0.153, 8.238, 15.366], [1.992, 1.522, 14.584], [7.72, 1.766, 14.23], [6.063, 3.262, 14.376], [7.088, 5.218, 14.18], [8.059, 2.163, 16.889], [5.116, 2.445, 19.618], [1.209, 0.985, 16.14], [2.148, 3.554, 17.029], [8.854, 6.903, 18.143], [5.343, 9.286, 20.797], [8.784, 3.782, 14.071]]}, "structure_after_r2SCAN": {"cell_angstrom": [10.5, 10.5, 30.0], "elements": "Si O Si Si Si O O O O Si O O Si O O O O O Si O O Si O O Si Si O Si O Si O O O O Si O O Si O Si O O O Si Si O Si Si Si O Si O O O Si O O O O O O O O Si O O O O O Si O O O Hf Hf Hf Hf Hf Hf O Hf O Hf O O O O O Hf Hf O O O O Hf O O O Hf O O O O O Hf O O O O Hf Hf Hf Hf O O O O O O O O Hf O Hf O O O Hf O O O O Hf O O O O Hf O Hf O O Hf O W O O O W O O O W O O O W O O O O O W Yb O Yb O W O O O O O", "tags": "11110110001110111110001100100110001001000111100100111100011001000011011112122121111121212221122221111212121121221211221111211221112211222222122211111111111111111111111111111", "positions_angstrom": [[8.691, 8.809, 11.637], [7.117, 9.184, 11.86], [5.822, 9.021, 10.89], [2.654, 7.884, 9.238], [8.864, 7.868, 6.229], [10.336, 2.045, 11.52], [3.833, 5.69, 11.957], [5.533, 2.681, 6.566], [7.373, 4.471, 5.926], [2.384, 2.802, 8.782], [3.757, 1.037, 15.832], [9.275, 4.047, 10.174], [5.171, 4.845, 11.544], [10.433, 10.126, 8.457], [3.23, 9.4, 9.18], [8.694, 1.215, 9.644], [8.872, 7.968, 10.284], [3.203, 1.589, 9.549], [7.754, 7.467, 9.216], [9.747, 3.645, 5.277], [7.304, 3.575, 8.37], [9.928, 2.061, 5.657], [6.505, 5.415, 12.208], [9.567, 10.138, 11.548], [4.35, 5.27, 8.686], [6.373, 3.944, 7.077], [2.327, 7.568, 10.832], [0.784, 9.171, 7.445], [3.167, 4.187, 8.567], [10.472, 4.092, 13.762], [0.378, 4.444, 12.216], [6.188, 0.344, 5.547], [8.029, 0.079, 7.393], [1.421, 7.861, 8.13], [0.1, 3.501, 10.899], [2.064, 2.247, 7.318], [4.922, 0.519, 7.9], [4.912, 2.656, 13.451], [10.311, 8.581, 6.308], [8.949, 4.845, 6.059], [3.718, 6.763, 8.766], [3.076, 7.51, 13.6], [9.21, 8.02, 12.962], [8.47, 4.564, 8.9], [4.113, 0.264, 9.271], [1.906, 10.106, 6.762], [2.13, 1.106, 6.185], [9.036, 1.132, 11.232], [5.07, 1.144, 6.4], [5.334, 5.141, 7.418], [4.967, 0.246, 15.048], [4.718, 8.182, 11.697], [5.206, 10.452, 10.438], [7.693, 5.886, 9.361], [7.746, 10.481, 5.787], [3.649, 1.097, 5.602], [9.071, 6.394, 5.554], [5.243, 4.892, 9.952], [5.176, 1.024, 13.606], [9.815, 1.931, 7.286], [0.899, 1.515, 5.186], [6.678, 1.081, 19.023], [9.45, 4.824, 7.616], [9.256, 0.728, 8.225], [8.181, 7.773, 7.714], [7.981, 8.925, 5.347], [0.619, 2.598, 14.063], [7.854, 1.577, 12.202], [8.751, 1.072, 5.07], [3.429, 7.254, 12.013], [6.346, 8.181, 9.59], [1.205, 3.292, 9.763], [2.722, 6.554, 16.169], [7.279, 9.212, 24.306], [5.287, 7.951, 19.17], [9.029, 6.628, 23.207], [5.527, 1.377, 23.204], [3.916, 5.17, 20.621], [5.527, 6.626, 23.208], [2.129, 6.1, 21.074], [2.464, 1.681, 17.523], [3.389, 2.861, 14.036], [7.597, 0.222, 17.406], [1.235, 5.931, 18.624], [2.026, 10.507, 24.675], [2.135, 1.185, 21.116], [0.282, 5.22, 22.727], [9.022, 0.026, 18.804], [0.278, 9.215, 24.306], [2.027, 6.627, 23.211], [0.275, 10.469, 22.722], [1.13, 8.667, 18.122], [3.676, 6.595, 19.169], [3.776, 10.464, 22.72], [0.278, 3.963, 24.308], [7.279, 2.49, 22.916], [2.026, 2.813, 24.732], [8.974, 6.062, 21.084], [7.198, 5.452, 20.506], [3.636, 3.524, 19.511], [3.995, 1.152, 18.844], [9.029, 8.064, 24.734], [8.941, 1.232, 21.122], [5.527, 10.505, 24.677], [7.47, 10.36, 20.58], [0.279, 7.745, 22.916], [6.423, 0.453, 15.738], [5.773, 3.955, 20.624], [9.026, 10.506, 24.681], [3.692, 10.363, 20.572], [9.029, 1.377, 23.206], [3.778, 9.213, 24.305], [0.313, 1.651, 20.424], [2.028, 8.067, 24.735], [8.334, 8.664, 20.414], [8.178, 4.098, 19.26], [7.28, 10.463, 22.721], [3.777, 7.739, 22.919], [5.33, 1.39, 21.061], [6.676, 9.024, 18.135], [0.314, 7.637, 20.192], [1.287, 5.177, 16.7], [0.277, 2.497, 22.913], [0.275, 5.48, 20.482], [2.381, 8.799, 20.904], [7.279, 7.74, 22.917], [9.025, 5.255, 24.678], [7.342, 7.289, 17.02], [8.578, 9.032, 16.628], [5.193, 7.454, 16.824], [5.528, 2.813, 24.73], [3.774, 5.212, 22.725], [9.613, 8.556, 18.856], [5.462, 6.513, 21.058], [7.275, 5.214, 22.722], [3.777, 2.49, 22.917], [5.526, 5.254, 24.68], [3.776, 3.961, 24.308], [9.029, 2.814, 24.734], [2.025, 1.379, 23.203], [7.345, 5.114, 16.476], [5.528, 8.064, 24.731], [7.278, 3.961, 24.306], [2.028, 5.256, 24.687], [4.084, 7.343, 15.249], [9.894, 4.278, 17.18], [2.156, 0.273, 13.394], [1.015, 1.24, 18.677], [2.074, 7.769, 19.381], [4.591, 9.182, 14.934], [5.145, 6.116, 14.59], [8.998, 10.433, 14.458], [8.187, 3.858, 17.463], [6.603, 6.409, 18.84], [0.575, 5.121, 14.842], [4.903, 3.283, 11.979], [9.226, 8.665, 14.746], [6.051, 3.269, 18.025], [7.911, 7.215, 15.043], [0.344, 3.562, 20.222], [3.563, 9.052, 18.846], [0.326, 8.287, 15.226], [2.08, 1.564, 14.502], [7.829, 1.828, 14.203], [6.157, 3.292, 14.296], [7.165, 5.268, 14.099], [8.199, 2.178, 16.714], [5.279, 2.494, 19.446], [1.333, 0.9, 16.04], [2.221, 3.502, 16.86], [9.0, 6.903, 18.029], [5.517, 9.366, 20.587], [8.87, 3.855, 14.021]]}, "run_times": ["melt and quench of 2 cells with the learned potential PET-MAD, 64 runs (173 atoms): 2,274 to 6,916 s each on 4 vCPUs (AMD EPYC, Intel Xeon).", "r²SCAN relaxation in VASP, 128 runs (173 atoms): 1,358 to 14,206 s each on 16 vCPUs (AMD EPYC, Intel Xeon).", "HSE06 single point in VASP, 4 runs (173 atoms): 2,264 to 3,886 s each on 16 vCPUs (AMD EPYC, Intel Xeon)."]}